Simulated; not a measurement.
{"material": "Ni₂B on GaAs(001)", "family": "metallic compounds on III–V and II–VI semiconductors", "design": {"semiconductor": "GaAs", "face": "(001)", "contact": "Ni2B"}, "name": "Ni₂B on GaAs(001)", "semiconductor": "GaAs", "semiconductor_face": "(001)", "contact": "Ni2B", "contact_structure": "relaxed from COD 1511265", "contact_space_group": "I4/mcm", "spin": "none, so any magnetic order is left out", "terminating_element": null, "segregated_element": null, "method": "Periodic cells of alternating semiconductor and contact, each with two interfaces and its own orientation of the contact, which takes the strain. The learned potential PET-MAD chose each cell's endings and arrangement. Our DFT code then relaxed all but the semiconductor's middle in r²SCAN (PAW, 480 eV). A barrier joins r²SCAN's Fermi level to the bulk's HSE06 band edges through the electrostatic potential in that middle, with spin–orbit coupling in the valence edge. It and the interface energy are means of the cell's two interfaces. The interface energy is against the bulk semiconductor and the strained contact, whose strain energy is the learned potential's, at the chemical potentials given, which are in the middle of any range that is left free, and against the pure element for any added atoms. That with no reservoir has each cell at the potentials that favour it least, of those that the two crystals allow. A relaxation has settled once its forces are under 0.12 eV/Å and the next step promises under 0.03 eV, or once they are under 0.35 eV/Å and two steps have gained under 0.03 eV.", "check_against_measurements": {"summary": "This method failed its comparison with measurements on such contacts. Against 47 published barriers of cleanly laid contacts on III–V crystals, nearly all pure metals and two on an antimony-covered face, it was 0.30 eV off (root mean square), and 0.19 eV too low on average. The difference between two contacts on one crystal was 0.22 eV off, which is worse than the 0.17 eV of predicting none, though the difference between two semiconductors under one metal did beat that. These compounds, the ordered alloys and interface energies are unchecked. So these values are this method's, and aren't known to be a real contact's.", "properties": {}}, "notes": ["arsenic's chemical potential is against its layers as r²SCAN relaxed them, which lie much further apart than in grey arsenic", "every interface is clean and at 0 K; the search lets the outer 3 to 4 Å of each crystal mix, which for a reactive metal can take up most or all of the contact, as that may be only 11 Å thick", "the search is short and can miss the lowest arrangement, and the barriers have no image lowering or band bending", "the k-mesh is shifted to leave out the zone's centre, so states at a band's very edge aren't sampled; a negative barrier means that the Fermi level lies in the band, and its size is rough", "VASP supplied the band edges' small steps from the k-mesh to the true extrema, and the spin–orbit shift"], "caution": "Some of these results are doubtful; see the notes after them.", "electron_barrier_eV": 0.68, "hole_barrier_eV": 0.55, "hse06_band_gap_eV": 1.23, "interface_energy_J_per_m2": 1.5, "interface_energy_with_no_reservoir_J_per_m2": 1.8, "values_are": "means over the cells", "cells_without_a_result": 0, "barrier_standard_error_eV": 0.08, "barrier_standard_error_is": "from the 0.14 eV by which such a contact's cells usually scatter", "chemical_potentials_against_the_elements_eV": {"Ga": -0.45, "As": -0.45, "Ni": -0.22, "B": -0.43}, "cells": [{"contact_face": "(101)", "contact_strains_percent": [4.2, -3.4], "area_angstrom2": 96.5, "formula": "As42B53Ga48Ni109", "electron_barrier_eV": 0.61, "hole_barrier_eV": 0.62, "interface_energy_J_per_m2": 1.49, "rough_electron_barriers_at_the_semiconductors_upper_and_lower_faces_from_the_field_in_its_middle_eV": [0.69, 0.53], "k_mesh": [4, 2, 1], "largest_force_eV_per_angstrom": 0.062, "relaxation_settled": true, "thickest_mixed_layer_angstrom": 0.7, "contact_atoms": 162, "contact_atoms_over_3.6_angstrom_from_the_semiconductors": 103, "structure_from_the_learned_potential": {"lattice_angstrom": [[8.019, 0.0, 0.0], [0.0, 12.029, 0.0], [3.456, -0.664, 35.51]], "species": ["Ni", "Ni", "Ni", "Ni", "Ni", "Ni", "Ni", "Ni", "Ni", "Ni", "Ni", "Ni", "B", "B", "B", "B", "B", "B", "Ni", "Ni", "Ni", "Ni", "Ni", "Ni", "B", "Ni", "B", "B", "Ni", "Ni", "B", "Ni", "Ni", "B", "Ni", "B", "Ni", "Ni", "Ni", "Ni", "Ni", "Ni", "Ga", "Ga", "Ga", "Ga", "Ga", "Ga", "Ni", "As", "As", "As", "As", "As", "As", "Ga", "Ga", "Ga", "Ga", "Ga", "Ga", "As", "As", "As", "As", "As", "As", "Ga", "Ga", "Ga", "Ga", "Ga", "Ga", "As", "As", "As", "As", "As", "As", "Ga", "Ga", "Ga", "Ga", "Ga", "Ga", "As", "As", "As", "As", "As", "As", "Ga", "Ga", "Ga", "Ga", "Ga", "Ga", "As", "As", "As", "As", "As", "As", "Ga", "Ga", "Ga", "Ga", "Ga", "Ga", "As", "As", "As", "As", "As", "As", "Ga", "Ga", "Ga", "Ga", "Ga", "Ga", "As", "As", "As", "As", "As", "As", "Ga", "Ga", "Ga", "Ga", "Ga", "Ga", "Ni", "Ni", "Ni", "Ni", "Ni", "Ni", "B", "B", "B", "B", "B", "Ni", "Ni", "Ni", "Ni", "Ni", "Ni", "Ni", "Ni", "Ni", "Ni", "Ni", "Ni", "B", "B", "B", "B", "B", "B", "Ni", "Ni", "Ni", "Ni", "Ni", "Ni", "Ni", "Ni", "Ni", "Ni", "Ni", "Ni", "B", "B", "B", "B", "B", "B", "Ni", "Ni", "Ni", "Ni", "Ni", "Ni", "Ni", "Ni", "Ni", "Ni", "Ni", "Ni", "B", "B", "B", "B", "B", "B", "Ni", "Ni", "Ni", "Ni", "Ni", "Ni", "Ni", "Ni", "Ni", "Ni", "Ni", "Ni", "B", "B", "B", "B", "B", "B", "Ni", "Ni", "Ni", "Ni", "Ni", "Ni", "Ni", "Ni", "Ni", "Ni", "Ni", "Ni", "B", "B", "B", "B", "B", "B", "Ni", "Ni", "Ni", "Ni", "Ni", "Ni", "Ni", "Ni", "Ni", "Ni", "Ni", "Ni", "B", "B", "B", "B", "B", "B"], "cartesian_positions_angstrom": [[7.136, 5.616, -14.335], [0.39, 9.58, -14.336], [4.397, 9.586, -14.336], [1.737, 1.578, -14.34], [5.743, 1.575, -14.342], [3.124, 5.596, -14.313], [0.463, 11.741, -13.371], [5.909, 3.743, -13.344], [4.479, 11.749, -13.37], [3.207, 7.73, -13.286], [7.219, 7.734, -13.283], [1.91, 3.726, -13.289], [2.49, 0.152, -12.978], [7.962, 4.229, -12.961], [6.497, 0.161, -12.963], [3.949, 4.209, -12.931], [5.228, 8.222, -12.927], [1.212, 8.21, -12.917], [5.18, 6.099, -12.761], [6.382, 10.06, -12.759], [2.363, 10.052, -12.761], [7.702, 2.028, -12.769], [1.16, 6.083, -12.738], [3.697, 2.049, -12.736], [6.893, 3.47, -11.627], [1.636, 1.389, -11.62], [5.367, 11.404, -11.614], [1.351, 11.393, -11.612], [5.675, 1.412, -11.569], [3.215, 5.582, -11.515], [4.173, 7.449, -11.531], [7.187, 5.548, -11.539], [4.365, 9.51, -11.524], [0.154, 7.422, -11.518], [0.35, 9.504, -11.515], [2.896, 3.504, -11.527], [3.425, 11.809, -11.151], [7.452, 11.831, -11.132], [5.01, 3.808, -11.114], [2.201, 7.877, -11.077], [6.217, 7.874, -11.071], [0.892, 3.797, -11.095], [3.71, 1.856, -10.146], [7.708, 1.934, -10.119], [1.262, 5.911, -10.051], [5.254, 5.973, -10.036], [6.347, 10.021, -10.044], [2.339, 9.977, -10.035], [3.181, 4.076, -9.505], [5.59, 3.94, -8.682], [1.15, 3.628, -8.69], [2.484, 0.034, -8.666], [6.503, 0.131, -8.668], [5.993, 8.024, -8.585], [1.982, 7.9, -8.582], [7.997, 8.065, -7.16], [3.985, 7.973, -7.137], [0.329, 12.05, -7.13], [4.326, 11.998, -7.124], [3.718, 3.956, -7.104], [7.585, 4.104, -6.982], [4.01, 1.973, -5.701], [3.974, 5.972, -5.702], [4.056, 9.993, -5.708], [8.009, 2.023, -5.687], [7.986, 6.098, -5.672], [8.067, 10.048, -5.708], [6.015, 10.024, -4.253], [6.015, 2.005, -4.253], [6.015, 6.015, -4.253], [2.005, 10.024, -4.253], [2.005, 2.005, -4.253], [2.005, 6.015, -4.253], [6.015, 0.0, -2.835], [6.015, 4.01, -2.835], [6.015, 8.019, -2.835], [2.005, 12.029, -2.835], [2.005, 4.01, -2.835], [2.005, 8.019, -2.835], [0.0, 8.019, -1.418], [0.0, 0.0, -1.418], [0.0, 4.01, -1.418], [4.01, 8.019, -1.418], [4.01, 0.0, -1.418], [4.01, 4.01, -1.418], [0.0, 10.024, 0.0], [0.0, 2.005, 0.0], [0.0, 6.015, 0.0], [4.01, 10.024, 0.0], [4.01, 2.005, 0.0], [4.01, 6.015, 0.0], [2.005, 6.015, 1.418], [2.005, 10.024, 1.418], [2.005, 2.005, 1.418], [6.015, 6.015, 1.418], [6.015, 10.024, 1.418], [6.015, 2.005, 1.418], [2.005, 8.019, 2.835], [2.005, 12.029, 2.835], [2.005, 4.01, 2.835], [6.015, 8.019, 2.835], [6.015, 12.029, 2.835], [6.015, 4.01, 2.835], [4.01, 4.01, 4.253], [4.01, 8.019, 4.253], [4.01, 0.0, 4.253], [8.019, 4.01, 4.253], [8.019, 8.019, 4.253], [8.019, 0.0, 4.253], [3.892, 6.016, 5.673], [4.04, 10.043, 5.716], [4.079, 1.984, 5.68], [7.884, 6.018, 5.663], [8.094, 10.022, 5.674], [8.111, 1.999, 5.681], [1.849, 6.034, 7.066], [6.09, 10.06, 7.083], [5.867, 5.951, 7.101], [6.107, 1.926, 7.099], [2.045, 10.171, 7.177], [2.121, 1.986, 7.152], [1.365, 3.992, 8.404], [5.393, 3.899, 8.439], [6.772, 11.979, 8.46], [2.042, 8.054, 8.481], [6.06, 7.989, 8.476], [2.341, 0.088, 8.732], [3.167, 4.509, 9.842], [4.97, 0.061, 9.941], [4.074, 8.233, 9.942], [0.062, 8.233, 9.952], [7.087, 4.203, 10.052], [0.838, 1.289, 10.516], [1.098, 3.842, 10.896], [7.182, 11.646, 10.932], [3.019, 11.725, 10.988], [6.064, 7.757, 11.007], [2.056, 7.765, 11.009], [4.932, 3.797, 11.03], [1.919, 5.713, 11.417], [7.074, 9.668, 11.406], [3.053, 9.688, 11.416], [5.926, 5.705, 11.426], [4.661, 1.776, 11.413], [3.964, 6.131, 11.434], [7.962, 6.096, 11.448], [5.078, 10.091, 11.466], [1.106, 10.088, 11.51], [6.652, 2.021, 11.495], [2.777, 2.157, 11.594], [5.314, 0.24, 12.565], [0.016, 8.242, 12.614], [6.833, 4.265, 12.596], [4.029, 8.256, 12.622], [2.839, 4.31, 12.623], [1.304, 0.237, 12.65], [0.849, 4.786, 12.822], [6.066, 8.825, 12.849], [2.052, 8.82, 12.86], [4.869, 4.835, 12.859], [7.373, 0.725, 12.866], [3.348, 0.737, 12.897], [0.601, 2.66, 13.01], [7.211, 10.688, 13.132], [3.196, 10.688, 13.156], [1.927, 6.697, 13.159], [5.938, 6.692, 13.163], [4.652, 2.697, 13.182], [2.535, 2.093, 14.228], [6.61, 2.095, 14.229], [7.901, 6.062, 14.229], [5.166, 10.087, 14.241], [3.89, 6.073, 14.246], [1.145, 10.08, 14.253], [2.28, 11.991, 14.463], [3.686, 3.955, 14.492], [4.963, 7.962, 14.472], [6.294, 11.988, 14.438], [7.748, 3.926, 14.407], [0.952, 7.956, 14.472], [4.324, 0.416, 14.761], [5.731, 4.419, 14.765], [6.99, 8.434, 14.77], [0.301, 0.405, 14.788], [1.702, 4.428, 14.756], [2.98, 8.439, 14.776], [4.52, 2.569, 15.804], [5.843, 6.567, 15.812], [7.139, 10.575, 15.809], [0.513, 2.57, 15.802], [1.833, 6.567, 15.812], [3.138, 10.587, 15.807], [5.163, 11.058, 16.114], [6.54, 3.03, 16.122], [7.864, 7.044, 16.102], [1.151, 11.053, 16.119], [2.533, 3.043, 16.109], [3.856, 7.054, 16.112], [6.309, 0.9, 16.311], [7.674, 4.903, 16.317], [0.958, 8.912, 16.338], [2.305, 0.907, 16.322], [3.67, 4.917, 16.34], [4.971, 8.92, 16.333], [4.278, 0.337, 17.445], [5.644, 4.346, 17.455], [6.944, 8.339, 17.451], [0.265, 0.336, 17.445], [1.626, 4.344, 17.45], [2.938, 8.344, 17.451], [4.059, 10.224, 17.65], [5.426, 2.21, 17.652], [6.765, 6.204, 17.651], [0.048, 10.221, 17.651], [1.416, 2.215, 17.651], [2.748, 6.208, 17.664], [6.083, 10.689, 17.967], [7.454, 2.677, 17.965], [0.762, 6.683, 17.965], [2.074, 10.689, 17.965], [3.445, 2.679, 17.964], [4.776, 6.682, 17.968], [6.247, 0.82, 18.996], [7.608, 4.825, 19.017], [0.897, 8.828, 19.01], [2.237, 0.821, 18.994], [3.606, 4.824, 19.013], [4.907, 8.828, 19.01], [6.93, 9.295, 19.321], [0.251, 1.281, 19.328], [1.615, 5.296, 19.329], [2.92, 9.297, 19.324], [4.263, 1.282, 19.326], [5.622, 5.286, 19.346], [0.028, 11.169, 19.52], [1.405, 3.158, 19.532], [2.739, 7.163, 19.534], [4.038, 11.168, 19.519], [5.42, 3.158, 19.535], [6.739, 7.157, 19.533], [6.004, 10.583, 20.641], [7.388, 2.589, 20.667], [0.703, 6.604, 20.65], [1.995, 10.585, 20.642], [3.384, 2.598, 20.659], [4.711, 6.588, 20.663], [5.83, 8.458, 20.856], [7.168, 0.481, 20.827], [0.533, 4.487, 20.86], [1.819, 8.463, 20.86], [3.16, 0.481, 20.817], [4.538, 4.457, 20.886]]}, "structure_relaxed_in_r2scan": {"lattice_angstrom": [[8.019, 0.0, 0.0], [0.0, 12.029, 0.0], [3.46, -0.622, 35.486]], "species": ["Ni", "Ni", "Ni", "Ni", "Ni", "Ni", "Ni", "Ni", "Ni", "Ni", "Ni", "Ni", "B", "B", "B", "B", "B", "B", "Ni", "Ni", "Ni", "Ni", "Ni", "Ni", "B", "Ni", "B", "B", "Ni", "Ni", "B", "Ni", "Ni", "B", "Ni", "B", "Ni", "Ni", "Ni", "Ni", "Ni", "Ni", "Ga", "Ga", "Ga", "Ga", "Ga", "Ga", "Ni", "As", "As", "As", "As", "As", "As", "Ga", "Ga", "Ga", "Ga", "Ga", "Ga", "As", "As", "As", "As", "As", "As", "Ga", "Ga", "Ga", "Ga", "Ga", "Ga", "As", "As", "As", "As", "As", "As", "Ga", "Ga", "Ga", "Ga", "Ga", "Ga", "As", "As", "As", "As", "As", "As", "Ga", "Ga", "Ga", "Ga", "Ga", "Ga", "As", "As", "As", "As", "As", "As", "Ga", "Ga", "Ga", "Ga", "Ga", "Ga", "As", "As", "As", "As", "As", "As", "Ga", "Ga", "Ga", "Ga", "Ga", "Ga", "As", "As", "As", "As", "As", "As", "Ga", "Ga", "Ga", "Ga", "Ga", "Ga", "Ni", "Ni", "Ni", "Ni", "Ni", "Ni", "B", "B", "B", "B", "B", "Ni", "Ni", "Ni", "Ni", "Ni", "Ni", "Ni", "Ni", "Ni", "Ni", "Ni", "Ni", "B", "B", "B", "B", "B", "B", "Ni", "Ni", "Ni", "Ni", "Ni", "Ni", "Ni", "Ni", "Ni", "Ni", "Ni", "Ni", "B", "B", "B", "B", "B", "B", "Ni", "Ni", "Ni", "Ni", "Ni", "Ni", "Ni", "Ni", "Ni", "Ni", "Ni", "Ni", "B", "B", "B", "B", "B", "B", "Ni", "Ni", "Ni", "Ni", "Ni", "Ni", "Ni", "Ni", "Ni", "Ni", "Ni", "Ni", "B", "B", "B", "B", "B", "B", "Ni", "Ni", "Ni", "Ni", "Ni", "Ni", "Ni", "Ni", "Ni", "Ni", "Ni", "Ni", "B", "B", "B", "B", "B", "B", "Ni", "Ni", "Ni", "Ni", "Ni", "Ni", "Ni", "Ni", "Ni", "Ni", "Ni", "Ni", "B", "B", "B", "B", "B", "B"], "cartesian_positions_angstrom": [[7.138, 5.615, -14.33], [0.396, 9.575, -14.332], [4.403, 9.58, -14.328], [1.745, 1.584, -14.336], [5.751, 1.58, -14.338], [3.126, 5.59, -14.307], [0.5, 11.732, -13.381], [5.924, 3.739, -13.329], [4.512, 11.742, -13.383], [3.22, 7.72, -13.286], [7.229, 7.729, -13.277], [1.928, 3.725, -13.27], [2.518, 0.167, -13.0], [7.988, 4.26, -12.981], [6.533, 0.172, -12.993], [3.965, 4.232, -12.937], [5.242, 8.237, -12.934], [1.23, 8.228, -12.932], [5.187, 6.104, -12.742], [6.392, 10.061, -12.742], [2.376, 10.052, -12.743], [7.704, 2.034, -12.75], [1.167, 6.092, -12.712], [3.703, 2.047, -12.736], [6.923, 3.498, -11.638], [1.648, 1.406, -11.618], [5.388, 11.415, -11.627], [1.374, 11.412, -11.621], [5.667, 1.412, -11.582], [3.231, 5.589, -11.508], [4.186, 7.463, -11.546], [7.189, 5.556, -11.542], [4.376, 9.516, -11.516], [0.167, 7.445, -11.534], [0.359, 9.511, -11.516], [2.913, 3.498, -11.525], [3.46, 11.829, -11.198], [7.485, 11.858, -11.171], [5.019, 3.816, -11.112], [2.222, 7.903, -11.075], [6.234, 7.893, -11.061], [0.903, 3.823, -11.081], [3.682, 1.85, -10.13], [7.658, 1.945, -10.098], [1.273, 5.916, -10.052], [5.25, 5.979, -10.034], [6.339, 10.054, -10.035], [2.336, 10.007, -10.03], [3.218, 4.078, -9.479], [5.663, 3.927, -8.677], [1.197, 3.512, -8.687], [2.406, 0.011, -8.608], [6.428, 0.111, -8.623], [5.955, 8.031, -8.578], [1.937, 7.883, -8.573], [7.963, 8.067, -7.164], [3.954, 7.97, -7.146], [0.293, 12.056, -7.116], [4.296, 11.991, -7.116], [3.752, 3.944, -7.111], [7.638, 4.124, -7.0], [4.007, 1.97, -5.686], [3.98, 5.972, -5.7], [4.044, 9.984, -5.698], [8.003, 2.037, -5.679], [7.992, 6.107, -5.664], [8.053, 10.048, -5.696], [6.015, 10.024, -4.253], [6.015, 2.005, -4.253], [6.015, 6.015, -4.253], [2.005, 10.024, -4.253], [2.005, 2.005, -4.253], [2.005, 6.015, -4.253], [6.015, 0.0, -2.835], [6.015, 4.01, -2.835], [6.015, 8.019, -2.835], [2.005, 12.029, -2.835], [2.005, 4.01, -2.835], [2.005, 8.019, -2.835], [0.0, 8.019, -1.418], [0.0, 0.0, -1.418], [0.0, 4.01, -1.418], [4.01, 8.019, -1.418], [4.01, 0.0, -1.418], [4.01, 4.01, -1.418], [0.0, 10.024, 0.0], [0.0, 2.005, 0.0], [0.0, 6.015, 0.0], [4.01, 10.024, 0.0], [4.01, 2.005, 0.0], [4.01, 6.015, 0.0], [2.005, 6.015, 1.418], [2.005, 10.024, 1.418], [2.005, 2.005, 1.418], [6.015, 6.015, 1.418], [6.015, 10.024, 1.418], [6.015, 2.005, 1.418], [2.005, 8.019, 2.835], [2.005, 12.029, 2.835], [2.005, 4.01, 2.835], [6.015, 8.019, 2.835], [6.015, 12.029, 2.835], [6.015, 4.01, 2.835], [4.01, 4.01, 4.253], [4.01, 8.019, 4.253], [4.01, 0.0, 4.253], [8.019, 4.01, 4.253], [8.019, 8.019, 4.253], [8.019, 0.0, 4.253], [3.896, 6.019, 5.666], [4.03, 10.045, 5.71], [4.071, 1.988, 5.672], [7.895, 6.021, 5.658], [8.087, 10.022, 5.667], [8.095, 2.002, 5.676], [1.857, 6.04, 7.08], [6.085, 10.085, 7.084], [5.874, 5.975, 7.102], [6.093, 1.935, 7.114], [2.031, 10.189, 7.185], [2.109, 1.993, 7.152], [1.359, 4.0, 8.4], [5.392, 3.932, 8.416], [6.766, 11.998, 8.466], [2.041, 8.068, 8.469], [6.062, 8.018, 8.461], [2.338, 0.1, 8.727], [3.173, 4.505, 9.85], [4.965, 0.067, 9.966], [4.071, 8.216, 9.935], [0.057, 8.208, 9.95], [7.085, 4.225, 10.054], [0.833, 1.277, 10.5], [1.093, 3.834, 10.9], [7.186, 11.628, 10.95], [3.012, 11.659, 10.985], [6.059, 7.748, 11.027], [2.055, 7.745, 11.023], [4.936, 3.796, 11.045], [1.91, 5.683, 11.447], [7.072, 9.64, 11.434], [3.053, 9.643, 11.445], [5.916, 5.687, 11.46], [4.675, 1.786, 11.417], [3.954, 6.116, 11.451], [7.954, 6.081, 11.464], [5.076, 10.07, 11.461], [1.098, 10.057, 11.514], [6.646, 2.017, 11.499], [2.778, 2.112, 11.611], [5.306, 0.232, 12.568], [0.015, 8.223, 12.627], [6.841, 4.251, 12.61], [4.035, 8.236, 12.633], [2.843, 4.287, 12.632], [1.298, 0.211, 12.633], [0.85, 4.767, 12.838], [6.062, 8.803, 12.866], [2.05, 8.792, 12.876], [4.866, 4.823, 12.873], [7.365, 0.705, 12.865], [3.331, 0.703, 12.916], [0.592, 2.63, 13.002], [7.202, 10.672, 13.141], [3.197, 10.667, 13.161], [1.917, 6.668, 13.172], [5.931, 6.673, 13.18], [4.645, 2.675, 13.188], [2.526, 2.078, 14.226], [6.604, 2.073, 14.229], [7.893, 6.039, 14.236], [5.161, 10.068, 14.238], [3.886, 6.055, 14.248], [1.14, 10.066, 14.243], [2.269, 11.962, 14.476], [3.684, 3.944, 14.505], [4.949, 7.934, 14.503], [6.279, 11.959, 14.459], [7.741, 3.911, 14.43], [0.941, 7.93, 14.493], [4.316, 0.414, 14.75], [5.731, 4.413, 14.763], [6.986, 8.429, 14.767], [0.298, 0.4, 14.768], [1.704, 4.425, 14.76], [2.974, 8.435, 14.768], [4.524, 2.561, 15.804], [5.85, 6.562, 15.823], [7.153, 10.574, 15.807], [0.518, 2.56, 15.796], [1.839, 6.565, 15.819], [3.147, 10.58, 15.805], [5.176, 11.067, 16.094], [6.551, 3.039, 16.106], [7.875, 7.051, 16.093], [1.166, 11.063, 16.099], [2.541, 3.047, 16.097], [3.869, 7.062, 16.099], [6.31, 0.902, 16.312], [7.68, 4.905, 16.328], [0.962, 8.92, 16.338], [2.306, 0.905, 16.317], [3.674, 4.917, 16.344], [4.974, 8.926, 16.34], [4.277, 0.332, 17.434], [5.643, 4.337, 17.446], [6.947, 8.334, 17.44], [0.268, 0.332, 17.435], [1.628, 4.337, 17.44], [2.936, 8.337, 17.439], [4.056, 10.213, 17.661], [5.423, 2.203, 17.664], [6.761, 6.198, 17.667], [0.045, 10.21, 17.661], [1.413, 2.204, 17.657], [2.747, 6.2, 17.677], [6.084, 10.695, 17.956], [7.453, 2.682, 17.956], [0.762, 6.686, 17.964], [2.074, 10.694, 17.958], [3.442, 2.682, 17.958], [4.775, 6.684, 17.97], [6.259, 0.823, 18.988], [7.614, 4.827, 19.008], [0.908, 8.83, 19.003], [2.25, 0.826, 18.99], [3.611, 4.824, 19.007], [4.918, 8.832, 19.0], [6.946, 9.318, 19.296], [0.266, 1.31, 19.303], [1.624, 5.318, 19.306], [2.936, 9.317, 19.297], [4.278, 1.308, 19.299], [5.632, 5.309, 19.321], [0.045, 11.192, 19.511], [1.419, 3.177, 19.526], [2.75, 7.183, 19.532], [4.056, 11.191, 19.51], [5.43, 3.173, 19.533], [6.75, 7.178, 19.533], [6.021, 10.604, 20.627], [7.403, 2.616, 20.657], [0.712, 6.623, 20.642], [2.011, 10.602, 20.624], [3.397, 2.619, 20.654], [4.719, 6.601, 20.657], [5.841, 8.486, 20.855], [7.182, 0.503, 20.813], [0.542, 4.514, 20.851], [1.831, 8.491, 20.855], [3.168, 0.498, 20.819], [4.546, 4.484, 20.883]]}}, {"contact_face": "(310)", "contact_strains_percent": [2.0, -4.0], "area_angstrom2": 96.5, "formula": "As48B40Ga51Ni95", "electron_barrier_eV": 0.63, "hole_barrier_eV": 0.6, "interface_energy_J_per_m2": 1.65, "rough_electron_barriers_at_the_semiconductors_upper_and_lower_faces_from_the_field_in_its_middle_eV": [0.81, 0.45], "depth_of_the_deepest_atom_whose_bonding_differs_from_the_bulks_angstrom": 4.2, "k_mesh": [4, 2, 1], "largest_force_eV_per_angstrom": 0.052, "relaxation_settled": true, "thickest_mixed_layer_angstrom": 1.6, "contact_atoms": 135, "contact_atoms_over_3.6_angstrom_from_the_semiconductors": 73, "structure_from_the_learned_potential": {"lattice_angstrom": [[-8.019, 0.0, 0.0], [-4.01, -12.029, 0.0], [3.297, -1.599, 35.029]], "species": ["Ni", "Ni", "Ni", "Ni", "Ni", "Ni", "Ni", "Ni", "Ni", "Ni", "Ni", "Ni", "B", "B", "B", "B", "B", "B", "Ni", "Ni", "Ni", "Ni", "Ni", "Ni", "Ni", "B", "Ni", "Ni", "Ni", "Ni", "B", "B", "Ni", "Ni", "Ga", "Ni", "Ni", "Ga", "Ga", "Ni", "Ni", "Ga", "Ga", "Ga", "Ni", "As", "Ga", "As", "As", "As", "As", "As", "Ga", "Ga", "Ga", "Ga", "Ga", "Ga", "As", "As", "As", "As", "As", "As", "Ga", "Ga", "Ga", "Ga", "Ga", "Ga", "As", "As", "As", "As", "As", "As", "Ga", "Ga", "Ga", "Ga", "Ga", "Ga", "As", "As", "As", "As", "As", "As", "Ga", "Ga", "Ga", "Ga", "Ga", "Ga", "As", "As", "As", "As", "As", "As", "Ga", "Ga", "Ga", "Ga", "Ga", "Ga", "As", "As", "As", "As", "As", "As", "Ga", "Ga", "Ga", "Ga", "Ga", "Ga", "As", "As", "As", "As", "As", "As", "Ga", "Ga", "Ga", "Ga", "Ga", "Ga", "As", "As", "As", "As", "Ni", "Ni", "As", "Ni", "As", "Ni", "Ga", "Ga", "Ni", "Ni", "Ni", "Ni", "B", "Ni", "Ni", "Ni", "Ni", "Ni", "Ni", "Ni", "Ni", "Ni", "B", "B", "B", "B", "B", "B", "Ni", "Ni", "Ni", "Ni", "Ni", "Ni", "Ni", "Ni", "Ni", "Ni", "Ni", "Ni", "B", "B", "B", "B", "B", "B", "Ni", "Ni", "Ni", "Ni", "Ni", "Ni", "Ni", "Ni", "Ni", "Ni", "Ni", "Ni", "B", "B", "B", "B", "B", "B", "Ni", "Ni", "Ni", "Ni", "Ni", "Ni", "Ni", "Ni", "Ni", "Ni", "Ni", "Ni", "B", "B", "B", "B", "B", "B", "Ni", "Ni", "Ni", "Ni", "Ni", "Ni", "Ni", "Ni", "Ni", "Ni", "Ni", "Ni", "B", "B", "B", "B", "B", "B"], "cartesian_positions_angstrom": [[-3.188, -6.093, -14.129], [-4.491, -2.079, -14.109], [-9.899, -10.104, -14.09], [-6.968, -2.756, -14.137], [-5.664, -6.807, -14.143], [-4.324, -10.774, -14.066], [-8.944, -3.283, -13.033], [-10.035, -7.959, -13.028], [-8.731, -11.963, -13.022], [-6.37, -11.314, -13.002], [-7.588, -7.298, -12.939], [-3.418, -3.924, -12.97], [-4.761, -5.561, -12.899], [-10.794, -11.41, -12.821], [-5.474, -3.256, -12.811], [-3.483, -9.373, -12.811], [-6.138, -1.412, -12.798], [-4.129, -7.45, -12.771], [-9.257, -5.606, -12.669], [-6.62, -4.879, -12.594], [-8.013, -9.6, -12.509], [-8.135, -0.846, -12.514], [-2.514, -1.579, -12.484], [-5.491, -8.957, -12.406], [-3.287, -5.977, -11.637], [-7.562, -12.07, -11.466], [-7.011, -2.73, -11.432], [-4.575, -2.048, -11.421], [-4.105, -10.689, -11.425], [-5.605, -6.783, -11.352], [-0.938, -2.222, -11.308], [-7.059, -8.359, -11.22], [-6.176, -0.195, -11.045], [-3.422, -8.288, -11.022], [-9.738, -9.955, -10.972], [-2.078, -3.901, -10.84], [-8.985, -7.697, -10.802], [-4.904, -4.434, -10.73], [-7.966, -5.032, -10.758], [-6.584, -10.413, -10.683], [-8.286, -0.906, -9.97], [-2.592, -1.852, -9.872], [-2.382, -5.994, -9.559], [-5.175, -8.829, -9.562], [-4.15, -0.153, -9.544], [-7.16, -7.062, -9.458], [-5.953, -1.941, -9.384], [-5.917, -11.643, -8.836], [-10.286, -11.524, -8.689], [-10.093, -8.221, -8.649], [-5.888, -4.066, -8.344], [-2.039, -3.872, -8.358], [-4.216, -8.159, -7.286], [-8.093, -7.975, -7.189], [-4.05, 0.015, -7.162], [-0.074, -0.002, -7.068], [-7.988, -4.038, -7.063], [-3.993, -4.029, -6.876], [-8.026, -6.041, -5.676], [-8.026, -2.019, -5.687], [-4.024, -6.148, -5.7], [-4.0, -1.945, -5.644], [-7.986, -10.006, -5.746], [-4.02, -10.019, -5.675], [-6.015, -10.024, -4.253], [-6.015, -6.015, -4.253], [-10.024, -10.024, -4.253], [-10.024, -6.015, -4.253], [-2.005, -2.005, -4.253], [-6.015, -2.005, -4.253], [-6.015, -8.019, -2.835], [-6.015, -4.01, -2.835], [-10.024, -8.019, -2.835], [-2.005, -4.01, -2.835], [-2.005, 0.0, -2.835], [-6.015, 0.0, -2.835], [-4.01, -12.029, -1.418], [-4.01, -8.019, -1.418], [-8.019, -12.029, -1.418], [-8.019, -8.019, -1.418], [-8.019, -4.01, -1.418], [-4.01, -4.01, -1.418], [-4.01, -10.024, 0.0], [-4.01, -6.015, 0.0], [-8.019, -10.024, 0.0], [-8.019, -6.015, 0.0], [-8.019, -2.005, 0.0], [-4.01, -2.005, 0.0], [-6.015, -2.005, 1.418], [-10.024, -10.024, 1.418], [-2.005, -2.005, 1.418], [-6.015, -10.024, 1.418], [-6.015, -6.015, 1.418], [-2.005, -6.015, 1.418], [-10.024, -12.029, 2.835], [-10.024, -8.019, 2.835], [-6.015, -12.029, 2.835], [-6.015, -8.019, 2.835], [-6.015, -4.01, 2.835], [-2.005, -4.01, 2.835], [-4.01, -4.01, 4.253], [-8.019, -12.029, 4.253], [-8.019, -4.01, 4.253], [-4.01, -12.029, 4.253], [-4.01, -8.019, 4.253], [-8.019, -8.019, 4.253], [-4.018, -2.01, 5.702], [-8.052, -10.028, 5.65], [-8.046, -2.013, 5.687], [-4.019, -10.018, 5.676], [-3.987, -6.007, 5.667], [-7.968, -6.016, 5.665], [-6.058, -9.966, 7.043], [-9.98, -5.998, 7.048], [-10.031, -10.017, 7.103], [-6.047, -2.002, 7.108], [-5.968, -6.004, 7.12], [-2.017, -2.063, 7.151], [-6.158, -11.974, 8.445], [-9.969, -7.987, 8.46], [-6.028, -8.028, 8.532], [-5.93, -3.988, 8.552], [-10.224, -12.016, 8.552], [-1.84, -4.093, 8.582], [-8.167, -12.021, 9.838], [-3.96, -8.005, 9.865], [-3.894, -4.418, 9.904], [-0.279, -0.033, 9.974], [-8.033, -7.513, 10.0], [-7.812, -4.244, 10.141], [-8.469, -9.905, 11.13], [-3.468, -2.098, 11.134], [-2.129, -6.301, 11.484], [-8.218, -2.025, 11.387], [-4.357, -6.244, 11.447], [-7.117, -5.92, 11.722], [-4.872, -10.656, 12.192], [-3.699, -8.619, 12.226], [-5.872, -7.8, 12.36], [-3.984, -0.074, 12.39], [-5.338, -4.466, 12.524], [-6.391, -0.861, 12.533], [-9.145, -8.046, 12.542], [-2.904, -4.318, 12.59], [-1.983, -1.775, 12.867], [-7.068, -9.733, 12.929], [-7.431, -4.413, 13.06], [-9.564, -10.37, 13.077], [-8.918, -5.71, 13.293], [-4.35, -2.358, 13.192], [-6.016, -11.611, 14.018], [-8.81, -3.485, 14.09], [-7.34, -7.527, 14.123], [-11.578, -10.893, 14.081], [-6.398, -2.956, 14.149], [-4.743, -6.801, 14.097], [-8.01, -11.067, 14.297], [-3.413, -0.957, 14.319], [-2.792, -3.038, 14.36], [-8.72, -9.022, 14.361], [-2.235, -4.859, 14.456], [-9.326, -7.197, 14.49], [-10.788, -8.517, 14.532], [-5.153, -9.142, 14.571], [-5.465, -0.474, 14.592], [-7.895, -1.152, 14.602], [-6.583, -5.242, 14.694], [-4.224, -4.472, 14.71], [-1.905, -1.662, 15.597], [-7.184, -9.698, 15.616], [-9.651, -10.371, 15.642], [-2.918, -6.352, 15.649], [-4.382, -2.305, 15.688], [-8.604, -5.685, 15.773], [-5.769, -3.798, 15.956], [-11.056, -11.862, 15.889], [-4.323, -7.827, 15.864], [-4.977, -5.885, 15.96], [-6.417, -1.782, 15.931], [-3.673, -9.82, 15.888], [-2.197, -3.934, 16.265], [-7.498, -11.98, 16.174], [-8.793, -8.025, 16.249], [-7.782, -3.282, 16.229], [-5.057, -11.308, 16.154], [-6.368, -7.31, 16.222], [-6.618, -5.153, 17.261], [-7.962, -1.121, 17.25], [-5.236, -9.175, 17.208], [-4.207, -4.474, 17.295], [-5.512, -0.458, 17.249], [-2.821, -8.486, 17.238], [-7.969, -6.642, 17.522], [-1.326, -2.57, 17.51], [-6.629, -10.641, 17.48], [-7.254, -8.671, 17.529], [-8.66, -4.603, 17.558], [-1.964, -0.597, 17.503], [-4.431, -6.792, 17.767], [-5.8, -2.751, 17.777], [-11.123, -10.782, 17.738], [-2.004, -6.093, 17.822], [-3.352, -2.074, 17.782], [-8.671, -10.12, 17.772], [-8.888, -7.974, 18.8], [-2.226, -3.928, 18.823], [-7.554, -11.963, 18.806], [-6.445, -7.287, 18.854], [-7.799, -3.263, 18.852], [-5.104, -11.289, 18.831], [-10.261, -9.473, 19.061], [-3.587, -5.443, 19.074], [-4.944, -1.389, 19.084], [-9.596, -11.428, 19.104], [-2.909, -7.427, 19.099], [-4.275, -3.381, 19.102], [-6.713, -9.592, 19.345], [-8.05, -5.569, 19.353], [-1.38, -1.55, 19.36], [-4.276, -8.924, 19.35], [-5.622, -4.888, 19.385], [-6.968, -0.87, 19.37], [-11.168, -10.771, 20.436], [-4.484, -6.765, 20.391], [-5.84, -2.729, 20.413], [-8.732, -10.079, 20.415], [-2.033, -6.071, 20.402], [-3.405, -2.041, 20.401], [-0.544, -0.189, 20.668], [-5.804, -8.302, 20.657], [-7.198, -4.243, 20.699], [-7.841, -2.201, 20.673], [-5.177, -10.217, 20.716], [-6.557, -6.182, 20.691]]}, "structure_relaxed_in_r2scan": {"lattice_angstrom": [[-8.019, 0.0, 0.0], [-4.01, -12.029, 0.0], [3.317, -1.585, 35.023]], "species": ["Ni", "Ni", "Ni", "Ni", "Ni", "Ni", "Ni", "Ni", "Ni", "Ni", "Ni", "Ni", "B", "B", "B", "B", "B", "B", "Ni", "Ni", "Ni", "Ni", "Ni", "Ni", "Ni", "B", "Ni", "Ni", "Ni", "Ni", "B", "B", "Ni", "Ni", "Ga", "Ni", "Ni", "Ga", "Ga", "Ni", "Ni", "Ga", "Ga", "Ga", "Ni", "As", "Ga", "As", "As", "As", "As", "As", "Ga", "Ga", "Ga", "Ga", "Ga", "Ga", "As", "As", "As", "As", "As", "As", "Ga", "Ga", "Ga", "Ga", "Ga", "Ga", "As", "As", "As", "As", "As", "As", "Ga", "Ga", "Ga", "Ga", "Ga", "Ga", "As", "As", "As", "As", "As", "As", "Ga", "Ga", "Ga", "Ga", "Ga", "Ga", "As", "As", "As", "As", "As", "As", "Ga", "Ga", "Ga", "Ga", "Ga", "Ga", "As", "As", "As", "As", "As", "As", "Ga", "Ga", "Ga", "Ga", "Ga", "Ga", "As", "As", "As", "As", "As", "As", "Ga", "Ga", "Ga", "Ga", "Ga", "Ga", "As", "As", "As", "As", "Ni", "Ni", "As", "Ni", "As", "Ni", "Ga", "Ga", "Ni", "Ni", "Ni", "Ni", "B", "Ni", "Ni", "Ni", "Ni", "Ni", "Ni", "Ni", "Ni", "Ni", "B", "B", "B", "B", "B", "B", "Ni", "Ni", "Ni", "Ni", "Ni", "Ni", "Ni", "Ni", "Ni", "Ni", "Ni", "Ni", "B", "B", "B", "B", "B", "B", "Ni", "Ni", "Ni", "Ni", "Ni", "Ni", "Ni", "Ni", "Ni", "Ni", "Ni", "Ni", "B", "B", "B", "B", "B", "B", "Ni", "Ni", "Ni", "Ni", "Ni", "Ni", "Ni", "Ni", "Ni", "Ni", "Ni", "Ni", "B", "B", "B", "B", "B", "B", "Ni", "Ni", "Ni", "Ni", "Ni", "Ni", "Ni", "Ni", "Ni", "Ni", "Ni", "Ni", "B", "B", "B", "B", "B", "B"], "cartesian_positions_angstrom": [[-3.207, -6.108, -14.129], [-4.505, -2.077, -14.085], [-9.903, -10.122, -14.08], [-6.978, -2.777, -14.121], [-5.677, -6.819, -14.126], [-4.318, -10.796, -14.062], [-8.967, -3.292, -12.998], [-10.042, -7.966, -13.032], [-8.722, -11.967, -13.006], [-6.364, -11.316, -13.001], [-7.629, -7.302, -12.963], [-3.42, -3.927, -12.962], [-4.764, -5.562, -12.889], [-10.788, -11.464, -12.829], [-5.474, -3.267, -12.797], [-3.495, -9.371, -12.824], [-6.135, -1.416, -12.787], [-4.121, -7.446, -12.781], [-9.287, -5.61, -12.648], [-6.639, -4.889, -12.577], [-7.983, -9.596, -12.537], [-8.13, -0.887, -12.508], [-2.526, -1.581, -12.477], [-5.49, -8.964, -12.417], [-3.299, -5.985, -11.611], [-7.544, -12.035, -11.447], [-6.994, -2.729, -11.413], [-4.557, -2.043, -11.409], [-4.113, -10.703, -11.447], [-5.604, -6.807, -11.368], [-0.931, -2.223, -11.284], [-7.077, -8.331, -11.244], [-6.166, -0.183, -11.029], [-3.435, -8.295, -11.025], [-9.748, -9.947, -11.086], [-2.145, -3.884, -10.818], [-8.999, -7.705, -10.783], [-4.922, -4.431, -10.742], [-8.019, -4.952, -10.754], [-6.57, -10.373, -10.686], [-8.248, -0.924, -9.924], [-2.557, -1.846, -9.825], [-2.391, -6.027, -9.53], [-5.209, -8.757, -9.549], [-4.133, -0.157, -9.525], [-7.164, -6.987, -9.488], [-5.924, -1.903, -9.376], [-5.908, -11.622, -8.826], [-10.265, -11.437, -8.715], [-10.095, -8.276, -8.635], [-5.878, -4.035, -8.348], [-2.051, -3.908, -8.343], [-4.231, -8.143, -7.282], [-8.078, -7.974, -7.216], [-4.027, 0.024, -7.16], [-0.06, -0.008, -7.104], [-7.983, -4.037, -7.066], [-3.994, -4.033, -6.86], [-8.02, -6.041, -5.675], [-8.022, -2.01, -5.688], [-4.023, -6.151, -5.683], [-4.002, -1.939, -5.637], [-7.989, -9.996, -5.74], [-4.02, -10.029, -5.673], [-6.015, -10.024, -4.253], [-6.015, -6.015, -4.253], [-10.024, -10.024, -4.253], [-10.024, -6.015, -4.253], [-2.005, -2.005, -4.253], [-6.015, -2.005, -4.253], [-6.015, -8.019, -2.835], [-6.015, -4.01, -2.835], [-10.024, -8.019, -2.835], [-2.005, -4.01, -2.835], [-2.005, 0.0, -2.835], [-6.015, 0.0, -2.835], [-4.01, -12.029, -1.418], [-4.01, -8.019, -1.418], [-8.019, -12.029, -1.418], [-8.019, -8.019, -1.418], [-8.019, -4.01, -1.418], [-4.01, -4.01, -1.418], [-4.01, -10.024, 0.0], [-4.01, -6.015, 0.0], [-8.019, -10.024, 0.0], [-8.019, -6.015, 0.0], [-8.019, -2.005, 0.0], [-4.01, -2.005, 0.0], [-6.015, -2.005, 1.418], [-10.024, -10.024, 1.418], [-2.005, -2.005, 1.418], [-6.015, -10.024, 1.418], [-6.015, -6.015, 1.418], [-2.005, -6.015, 1.418], [-10.024, -12.029, 2.835], [-10.024, -8.019, 2.835], [-6.015, -12.029, 2.835], [-6.015, -8.019, 2.835], [-6.015, -4.01, 2.835], [-2.005, -4.01, 2.835], [-4.01, -4.01, 4.253], [-8.019, -12.029, 4.253], [-8.019, -4.01, 4.253], [-4.01, -12.029, 4.253], [-4.01, -8.019, 4.253], [-8.019, -8.019, 4.253], [-4.027, -2.008, 5.698], [-8.056, -10.027, 5.64], [-8.05, -2.011, 5.683], [-4.012, -10.02, 5.663], [-3.994, -6.005, 5.661], [-7.974, -6.016, 5.659], [-6.052, -9.97, 7.024], [-9.99, -5.999, 7.05], [-10.03, -10.022, 7.1], [-6.056, -2.003, 7.117], [-5.977, -6.006, 7.114], [-2.022, -2.073, 7.149], [-6.181, -11.972, 8.416], [-9.944, -7.995, 8.454], [-6.008, -8.036, 8.513], [-5.954, -3.997, 8.548], [-10.229, -12.008, 8.553], [-1.852, -4.096, 8.593], [-8.168, -11.998, 9.86], [-3.934, -8.012, 9.868], [-3.92, -4.406, 9.922], [-0.31, -0.014, 9.949], [-7.991, -7.554, 10.021], [-7.823, -4.24, 10.17], [-8.528, -9.886, 11.124], [-3.477, -2.088, 11.132], [-2.133, -6.306, 11.452], [-8.231, -1.982, 11.356], [-4.364, -6.253, 11.445], [-7.128, -5.94, 11.736], [-4.9, -10.659, 12.162], [-3.667, -8.654, 12.226], [-5.846, -7.848, 12.347], [-3.999, -0.083, 12.42], [-5.346, -4.48, 12.551], [-6.381, -0.944, 12.533], [-9.15, -8.033, 12.553], [-2.915, -4.353, 12.607], [-1.996, -1.77, 12.887], [-7.108, -9.733, 12.945], [-7.441, -4.436, 13.077], [-9.586, -10.385, 13.081], [-8.939, -5.7, 13.296], [-4.35, -2.382, 13.187], [-6.02, -11.605, 14.02], [-8.808, -3.464, 14.079], [-7.352, -7.51, 14.1], [-11.602, -10.891, 14.084], [-6.402, -2.961, 14.17], [-4.747, -6.792, 14.087], [-8.024, -11.073, 14.309], [-3.413, -0.975, 14.326], [-2.796, -3.009, 14.376], [-8.695, -9.047, 14.361], [-2.228, -4.821, 14.472], [-9.321, -7.209, 14.495], [-10.777, -8.53, 14.536], [-5.145, -9.125, 14.573], [-5.49, -0.482, 14.6], [-7.891, -1.149, 14.63], [-6.556, -5.242, 14.717], [-4.215, -4.469, 14.723], [-1.902, -1.65, 15.625], [-7.17, -9.696, 15.623], [-9.648, -10.369, 15.64], [-2.902, -6.35, 15.633], [-4.378, -2.298, 15.695], [-8.59, -5.683, 15.761], [-5.755, -3.804, 15.981], [-11.053, -11.851, 15.904], [-4.316, -7.82, 15.868], [-4.964, -5.887, 15.975], [-6.413, -1.78, 15.958], [-3.668, -9.816, 15.899], [-2.19, -3.929, 16.27], [-7.506, -11.974, 16.164], [-8.792, -8.022, 16.238], [-7.784, -3.281, 16.228], [-5.057, -11.312, 16.161], [-6.365, -7.311, 16.207], [-6.614, -5.152, 17.269], [-7.951, -1.121, 17.268], [-5.232, -9.169, 17.209], [-4.202, -4.474, 17.297], [-5.507, -0.451, 17.26], [-2.82, -8.48, 17.233], [-7.975, -6.632, 17.519], [-1.314, -2.577, 17.524], [-6.63, -10.638, 17.478], [-7.25, -8.669, 17.518], [-8.655, -4.606, 17.559], [-1.961, -0.598, 17.505], [-4.425, -6.789, 17.771], [-5.793, -2.746, 17.785], [-11.117, -10.774, 17.746], [-2.007, -6.09, 17.822], [-3.345, -2.081, 17.793], [-8.672, -10.115, 17.776], [-8.885, -7.966, 18.796], [-2.212, -3.932, 18.833], [-7.546, -11.961, 18.8], [-6.442, -7.28, 18.838], [-7.789, -3.264, 18.857], [-5.104, -11.285, 18.822], [-10.261, -9.45, 19.062], [-3.576, -5.442, 19.083], [-4.925, -1.398, 19.092], [-9.584, -11.429, 19.1], [-2.902, -7.42, 19.105], [-4.256, -3.4, 19.106], [-6.71, -9.585, 19.338], [-8.048, -5.569, 19.362], [-1.369, -1.548, 19.363], [-4.277, -8.917, 19.346], [-5.617, -4.896, 19.387], [-6.955, -0.872, 19.377], [-11.158, -10.766, 20.421], [-4.477, -6.764, 20.401], [-5.822, -2.734, 20.415], [-8.732, -10.079, 20.416], [-2.021, -6.07, 20.42], [-3.388, -2.048, 20.398], [-0.529, -0.19, 20.65], [-5.83, -8.266, 20.639], [-7.182, -4.24, 20.688], [-7.831, -2.197, 20.672], [-5.174, -10.216, 20.686], [-6.537, -6.193, 20.687]]}}, {"contact_face": "(101)", "contact_strains_percent": [5.5, -4.5], "area_angstrom2": 96.5, "formula": "As44B53Ga49Ni108", "electron_barrier_eV": 0.79, "hole_barrier_eV": 0.44, "interface_energy_J_per_m2": 1.37, "k_mesh": [4, 2, 1], "largest_force_eV_per_angstrom": 0.046, "relaxation_settled": true, "thickest_mixed_layer_angstrom": 0.2, "contact_atoms": 161, "contact_atoms_over_3.6_angstrom_from_the_semiconductors": 107, "structure_from_the_learned_potential": {"lattice_angstrom": [[-8.019, 0.0, 0.0], [-4.01, -12.029, 0.0], [-3.064, 1.75, 36.21]], "species": ["Ni", "Ni", "Ni", "Ni", "Ni", "Ni", "Ni", "Ni", "Ni", "Ni", "Ni", "Ni", "B", "B", "B", "B", "B", "B", "Ni", "Ni", "Ni", "Ni", "Ni", "Ni", "B", "B", "Ni", "B", "Ni", "B", "Ni", "B", "Ni", "Ni", "Ni", "B", "Ni", "Ni", "Ni", "Ni", "Ni", "Ni", "As", "Ga", "Ga", "Ga", "Ga", "Ga", "Ga", "Ga", "As", "As", "As", "As", "As", "As", "Ga", "Ga", "Ga", "Ga", "Ga", "Ga", "As", "As", "As", "As", "As", "As", "Ga", "Ga", "Ga", "Ga", "Ga", "Ga", "As", "As", "As", "As", "As", "As", "Ga", "Ga", "Ga", "Ga", "Ga", "Ga", "As", "As", "As", "As", "As", "As", "Ga", "Ga", "Ga", "Ga", "Ga", "Ga", "As", "As", "As", "As", "As", "As", "Ga", "Ga", "Ga", "Ga", "Ga", "Ga", "As", "As", "As", "As", "As", "As", "Ga", "Ga", "Ga", "Ga", "Ga", "Ga", "As", "As", "As", "As", "As", "As", "Ga", "Ga", "Ga", "Ga", "Ga", "Ga", "Ni", "As", "Ni", "Ni", "Ni", "Ni", "Ni", "B", "B", "Ni", "Ni", "B", "B", "B", "Ni", "Ni", "Ni", "Ni", "Ni", "Ni", "Ni", "Ni", "Ni", "Ni", "B", "B", "B", "B", "B", "B", "Ni", "Ni", "Ni", "Ni", "Ni", "Ni", "Ni", "Ni", "Ni", "Ni", "Ni", "Ni", "B", "B", "B", "B", "B", "B", "Ni", "Ni", "Ni", "Ni", "Ni", "Ni", "Ni", "Ni", "Ni", "Ni", "Ni", "Ni", "B", "B", "B", "B", "B", "B", "Ni", "Ni", "Ni", "Ni", "Ni", "Ni", "Ni", "Ni", "Ni", "Ni", "Ni", "Ni", "B", "B", "B", "B", "B", "B", "Ni", "Ni", "Ni", "Ni", "Ni", "Ni", "Ni", "Ni", "Ni", "Ni", "Ni", "Ni", "B", "B", "B", "B", "B", "B", "Ni", "Ni", "Ni", "Ni", "Ni", "Ni", "Ni", "Ni", "Ni", "Ni", "Ni", "Ni", "B", "B", "B", "B", "B", "B"], "cartesian_positions_angstrom": [[-2.178, -3.419, -14.742], [-5.507, -1.401, -14.724], [-3.5, -7.451, -14.696], [-6.847, -5.426, -14.713], [-4.811, -11.392, -14.695], [-8.17, -9.448, -14.679], [-1.994, -1.215, -13.769], [-3.339, -5.25, -13.736], [-7.999, -7.257, -13.712], [-6.694, -3.227, -13.711], [-9.346, -11.262, -13.63], [-4.654, -9.222, -13.589], [-8.633, -2.666, -13.411], [-5.298, -4.71, -13.372], [-9.972, -6.728, -13.372], [-3.946, -0.701, -13.382], [-6.59, -8.691, -13.286], [-11.261, -10.691, -13.223], [-4.126, -2.847, -13.173], [-8.765, -4.794, -13.17], [-7.392, -0.771, -13.123], [-6.764, -10.84, -13.103], [-5.415, -6.814, -13.092], [-10.083, -8.853, -13.059], [-2.323, -5.396, -12.017], [-0.969, -1.296, -12.035], [-2.066, -3.204, -11.99], [-5.732, -3.401, -11.969], [-4.726, -11.229, -11.944], [-7.009, -7.368, -11.936], [-6.738, -5.249, -11.906], [-8.336, -11.399, -11.887], [-5.366, -1.226, -11.903], [-3.395, -7.247, -11.9], [-8.012, -9.246, -11.833], [-3.679, -9.438, -11.806], [-8.924, -6.832, -11.541], [-2.896, -0.818, -11.548], [-4.246, -4.883, -11.503], [-7.636, -2.742, -11.493], [-5.564, -8.722, -11.354], [-10.248, -10.955, -11.348], [-3.981, -2.692, -10.617], [-8.574, -4.695, -10.542], [-9.939, -8.81, -10.491], [-6.544, -10.611, -10.444], [-5.666, -6.003, -9.917], [-1.294, -2.034, -9.832], [-2.762, -6.01, -9.791], [-6.352, -2.078, -9.614], [-10.116, -11.82, -8.841], [-5.924, -8.148, -8.781], [-6.063, -12.074, -8.565], [-6.015, -4.096, -8.285], [-1.886, -3.996, -8.375], [-10.089, -7.866, -8.329], [-4.154, -0.007, -7.25], [-11.99, -11.935, -7.206], [-7.904, -8.018, -7.209], [-4.131, -8.088, -7.083], [-4.014, -4.002, -6.963], [-7.969, -4.066, -6.883], [-7.996, -6.108, -5.625], [-8.018, -1.934, -5.694], [-4.012, -6.06, -5.658], [-4.017, -1.945, -5.685], [-8.018, -10.037, -5.762], [-4.025, -10.046, -5.654], [-6.015, -10.024, -4.253], [-6.015, -6.015, -4.253], [-10.024, -10.024, -4.253], [-10.024, -6.015, -4.253], [-2.005, -2.005, -4.253], [-6.015, -2.005, -4.253], [-6.015, -8.019, -2.835], [-6.015, -4.01, -2.835], [-10.024, -8.019, -2.835], [-2.005, -4.01, -2.835], [-2.005, 0.0, -2.835], [-6.015, 0.0, -2.835], [-4.01, -12.029, -1.418], [-4.01, -8.019, -1.418], [-8.019, -12.029, -1.418], [-8.019, -8.019, -1.418], [-8.019, -4.01, -1.418], [-4.01, -4.01, -1.418], [-4.01, -10.024, 0.0], [-4.01, -6.015, 0.0], [-8.019, -10.024, 0.0], [-8.019, -6.015, 0.0], [-8.019, -2.005, 0.0], [-4.01, -2.005, 0.0], [-6.015, -2.005, 1.418], [-10.024, -10.024, 1.418], [-2.005, -2.005, 1.418], [-6.015, -10.024, 1.418], [-6.015, -6.015, 1.418], [-2.005, -6.015, 1.418], [-10.024, -12.029, 2.835], [-10.024, -8.019, 2.835], [-6.015, -12.029, 2.835], [-6.015, -8.019, 2.835], [-6.015, -4.01, 2.835], [-2.005, -4.01, 2.835], [-4.01, -4.01, 4.253], [-8.019, -12.029, 4.253], [-8.019, -4.01, 4.253], [-4.01, -12.029, 4.253], [-4.01, -8.019, 4.253], [-8.019, -8.019, 4.253], [-4.112, -1.991, 5.674], [-8.005, -10.021, 5.666], [-8.014, -2.007, 5.639], [-3.863, -10.025, 5.666], [-4.042, -6.026, 5.759], [-8.039, -6.021, 5.646], [-5.922, -10.046, 6.924], [-2.04, -1.994, 6.938], [-9.968, -6.106, 7.131], [-6.138, -5.989, 7.17], [-6.102, -2.021, 7.197], [-9.919, -9.971, 7.244], [-2.166, -3.984, 8.313], [-1.921, -0.005, 8.327], [-5.963, -8.138, 8.416], [-10.039, -12.018, 8.647], [-6.325, -3.977, 8.665], [-9.79, -7.995, 8.754], [-4.154, -4.335, 9.675], [-3.957, -7.62, 9.712], [-3.851, -0.375, 9.805], [-4.173, -11.616, 10.07], [-7.214, -9.113, 10.313], [-1.145, -3.253, 10.35], [-6.994, -3.734, 10.942], [-7.577, -6.026, 11.082], [-9.048, -7.966, 11.129], [-10.032, -11.946, 11.16], [-2.744, -1.814, 11.405], [-4.031, -5.936, 11.415], [-5.336, -9.965, 11.418], [-9.006, -10.014, 11.632], [-6.176, -1.976, 11.664], [-8.151, -1.446, 11.695], [-10.939, -9.505, 11.776], [-2.921, -3.982, 11.768], [-1.598, -0.021, 11.792], [-4.205, -7.992, 11.84], [-7.512, -11.384, 11.853], [-4.771, -3.414, 11.885], [-6.099, -7.502, 11.925], [-9.574, -5.393, 11.944], [-6.062, -5.264, 12.904], [-7.392, -9.254, 12.898], [-4.676, -1.233, 12.896], [-1.322, -3.225, 12.935], [-3.992, -11.36, 12.946], [-2.666, -7.31, 12.984], [-9.381, -8.841, 13.095], [-6.644, -0.823, 13.095], [-5.995, -10.782, 13.223], [-3.318, -2.741, 13.232], [-4.661, -6.761, 13.261], [-8.022, -4.772, 13.271], [-6.884, -2.978, 13.312], [-8.246, -6.939, 13.356], [-9.574, -10.952, 13.367], [-3.525, -4.901, 13.512], [-4.86, -8.938, 13.529], [-2.17, -0.875, 13.532], [-8.132, -1.324, 14.521], [-6.229, -7.297, 14.562], [-4.886, -3.273, 14.554], [-7.558, -11.282, 14.552], [-10.836, -9.323, 14.559], [-9.521, -5.312, 14.569], [-5.07, -5.415, 14.798], [-9.717, -7.381, 14.848], [-6.413, -9.416, 14.811], [-11.061, -11.392, 14.832], [-3.731, -1.395, 14.806], [-8.381, -3.397, 14.794], [-3.68, -6.89, 15.122], [-8.366, -8.872, 15.067], [-5.021, -10.905, 15.092], [-5.685, -0.856, 15.064], [-2.348, -2.884, 15.101], [-7.011, -4.88, 15.098], [-3.486, -4.705, 16.142], [-8.151, -6.71, 16.153], [-4.82, -8.724, 16.144], [-9.487, -10.715, 16.141], [-2.15, -0.701, 16.131], [-6.816, -2.699, 16.135], [-5.447, -4.189, 16.406], [-2.104, -6.192, 16.432], [-6.79, -8.209, 16.402], [-3.439, -10.214, 16.404], [-4.118, -0.19, 16.386], [-0.767, -2.195, 16.383], [-5.646, -6.298, 16.662], [-10.324, -8.302, 16.665], [-6.991, -10.302, 16.659], [-7.668, -0.296, 16.639], [-4.316, -2.289, 16.655], [-8.985, -4.29, 16.658], [-3.631, -6.698, 17.784], [-8.305, -8.69, 17.782], [-4.963, -10.698, 17.766], [-5.643, -0.676, 17.752], [-2.295, -2.686, 17.762], [-6.972, -4.694, 17.77], [-7.166, -6.785, 18.039], [-3.829, -8.786, 18.029], [-8.512, -10.786, 18.025], [-1.166, -0.771, 18.013], [-5.842, -2.784, 18.014], [-2.494, -4.792, 18.018], [-5.793, -8.275, 18.294], [-10.476, -10.274, 18.291], [-3.133, -0.256, 18.276], [-7.813, -2.27, 18.279], [-4.462, -4.282, 18.29], [-9.134, -6.277, 18.304], [-5.592, -6.108, 19.358], [-10.27, -8.103, 19.362], [-6.935, -10.107, 19.342], [-7.607, -0.089, 19.324], [-4.268, -2.098, 19.319], [-8.943, -4.1, 19.345], [-7.563, -5.584, 19.634], [-4.222, -7.59, 19.657], [-8.893, -9.59, 19.633], [-5.558, -11.6, 19.602], [-6.236, -1.582, 19.596], [-2.892, -3.586, 19.612], [-7.75, -7.68, 19.883], [-4.425, -9.682, 19.869], [-9.109, -11.7, 19.847], [-1.766, -1.672, 19.852], [-6.433, -3.69, 19.857], [-3.076, -5.696, 19.874], [-5.744, -8.094, 21.034], [-10.422, -10.072, 20.97], [-3.068, -0.037, 20.964], [-7.768, -2.078, 20.945], [-4.416, -4.092, 20.96], [-9.079, -6.089, 21.006], [-9.274, -8.177, 21.257], [-5.94, -10.201, 21.204], [-6.626, -0.173, 21.195], [-3.284, -2.176, 21.187], [-7.96, -4.203, 21.217], [-4.606, -6.211, 21.245]]}, "structure_relaxed_in_r2scan": {"lattice_angstrom": [[-8.019, 0.0, 0.0], [-4.01, -12.029, 0.0], [-3.11, 1.707, 36.186]], "species": ["Ni", "Ni", "Ni", "Ni", "Ni", "Ni", "Ni", "Ni", "Ni", "Ni", "Ni", "Ni", "B", "B", "B", "B", "B", "B", "Ni", "Ni", "Ni", "Ni", "Ni", "Ni", "B", "B", "Ni", "B", "Ni", "B", "Ni", "B", "Ni", "Ni", "Ni", "B", "Ni", "Ni", "Ni", "Ni", "Ni", "Ni", "As", "Ga", "Ga", "Ga", "Ga", "Ga", "Ga", "Ga", "As", "As", "As", "As", "As", "As", "Ga", "Ga", "Ga", "Ga", "Ga", "Ga", "As", "As", "As", "As", "As", "As", "Ga", "Ga", "Ga", "Ga", "Ga", "Ga", "As", "As", "As", "As", "As", "As", "Ga", "Ga", "Ga", "Ga", "Ga", "Ga", "As", "As", "As", "As", "As", "As", "Ga", "Ga", "Ga", "Ga", "Ga", "Ga", "As", "As", "As", "As", "As", "As", "Ga", "Ga", "Ga", "Ga", "Ga", "Ga", "As", "As", "As", "As", "As", "As", "Ga", "Ga", "Ga", "Ga", "Ga", "Ga", "As", "As", "As", "As", "As", "As", "Ga", "Ga", "Ga", "Ga", "Ga", "Ga", "Ni", "As", "Ni", "Ni", "Ni", "Ni", "Ni", "B", "B", "Ni", "Ni", "B", "B", "B", "Ni", "Ni", "Ni", "Ni", "Ni", "Ni", "Ni", "Ni", "Ni", "Ni", "B", "B", "B", "B", "B", "B", "Ni", "Ni", "Ni", "Ni", "Ni", "Ni", "Ni", "Ni", "Ni", "Ni", "Ni", "Ni", "B", "B", "B", "B", "B", "B", "Ni", "Ni", "Ni", "Ni", "Ni", "Ni", "Ni", "Ni", "Ni", "Ni", "Ni", "Ni", "B", "B", "B", "B", "B", "B", "Ni", "Ni", "Ni", "Ni", "Ni", "Ni", "Ni", "Ni", "Ni", "Ni", "Ni", "Ni", "B", "B", "B", "B", "B", "B", "Ni", "Ni", "Ni", "Ni", "Ni", "Ni", "Ni", "Ni", "Ni", "Ni", "Ni", "Ni", "B", "B", "B", "B", "B", "B", "Ni", "Ni", "Ni", "Ni", "Ni", "Ni", "Ni", "Ni", "Ni", "Ni", "Ni", "Ni", "B", "B", "B", "B", "B", "B"], "cartesian_positions_angstrom": [[-2.149, -3.419, -14.736], [-5.492, -1.408, -14.726], [-3.48, -7.456, -14.686], [-6.83, -5.433, -14.696], [-4.796, -11.399, -14.693], [-8.152, -9.45, -14.677], [-1.983, -1.222, -13.764], [-3.331, -5.246, -13.728], [-8.0, -7.266, -13.706], [-6.672, -3.235, -13.707], [-9.33, -11.266, -13.622], [-4.646, -9.234, -13.59], [-8.613, -2.668, -13.426], [-5.29, -4.724, -13.377], [-9.962, -6.724, -13.381], [-3.941, -0.709, -13.399], [-6.581, -8.7, -13.306], [-11.259, -10.715, -13.272], [-4.106, -2.845, -13.169], [-8.756, -4.796, -13.16], [-7.383, -0.791, -13.128], [-6.762, -10.842, -13.093], [-5.416, -6.828, -13.078], [-10.079, -8.869, -13.052], [-2.326, -5.428, -12.012], [-0.962, -1.319, -12.04], [-2.047, -3.194, -11.983], [-5.712, -3.441, -11.962], [-4.72, -11.262, -11.967], [-7.0, -7.4, -11.944], [-6.729, -5.279, -11.878], [-8.34, -11.416, -11.888], [-5.359, -1.224, -11.91], [-3.376, -7.259, -11.915], [-8.008, -9.246, -11.843], [-3.679, -9.465, -11.832], [-8.906, -6.833, -11.541], [-2.909, -0.846, -11.556], [-4.238, -4.906, -11.474], [-7.611, -2.749, -11.5], [-5.546, -8.747, -11.357], [-10.251, -10.962, -11.339], [-4.013, -2.713, -10.618], [-8.573, -4.683, -10.573], [-9.945, -8.806, -10.506], [-6.545, -10.649, -10.473], [-5.686, -5.912, -9.839], [-1.306, -2.046, -9.841], [-2.767, -6.01, -9.795], [-6.401, -2.038, -9.622], [-10.129, -11.797, -8.838], [-5.927, -8.115, -8.806], [-6.064, -12.074, -8.554], [-6.023, -4.032, -8.248], [-1.915, -3.989, -8.366], [-10.105, -7.875, -8.333], [-4.164, -0.006, -7.252], [-11.996, -11.918, -7.204], [-7.895, -8.018, -7.23], [-4.151, -8.078, -7.088], [-4.008, -3.984, -6.943], [-7.994, -4.059, -6.874], [-8.001, -6.116, -5.629], [-8.022, -1.922, -5.687], [-4.012, -6.056, -5.654], [-4.019, -1.926, -5.667], [-8.018, -10.032, -5.76], [-4.025, -10.032, -5.649], [-6.015, -10.024, -4.253], [-6.015, -6.015, -4.253], [-10.024, -10.024, -4.253], [-10.024, -6.015, -4.253], [-2.005, -2.005, -4.253], [-6.015, -2.005, -4.253], [-6.015, -8.019, -2.835], [-6.015, -4.01, -2.835], [-10.024, -8.019, -2.835], [-2.005, -4.01, -2.835], [-2.005, 0.0, -2.835], [-6.015, 0.0, -2.835], [-4.01, -12.029, -1.418], [-4.01, -8.019, -1.418], [-8.019, -12.029, -1.418], [-8.019, -8.019, -1.418], [-8.019, -4.01, -1.418], [-4.01, -4.01, -1.418], [-4.01, -10.024, 0.0], [-4.01, -6.015, 0.0], [-8.019, -10.024, 0.0], [-8.019, -6.015, 0.0], [-8.019, -2.005, 0.0], [-4.01, -2.005, 0.0], [-6.015, -2.005, 1.418], [-10.024, -10.024, 1.418], [-2.005, -2.005, 1.418], [-6.015, -10.024, 1.418], [-6.015, -6.015, 1.418], [-2.005, -6.015, 1.418], [-10.024, -12.029, 2.835], [-10.024, -8.019, 2.835], [-6.015, -12.029, 2.835], [-6.015, -8.019, 2.835], [-6.015, -4.01, 2.835], [-2.005, -4.01, 2.835], [-4.01, -4.01, 4.253], [-8.019, -12.029, 4.253], [-8.019, -4.01, 4.253], [-4.01, -12.029, 4.253], [-4.01, -8.019, 4.253], [-8.019, -8.019, 4.253], [-4.104, -1.987, 5.673], [-8.017, -10.019, 5.663], [-8.004, -2.004, 5.635], [-3.854, -10.02, 5.666], [-4.039, -6.025, 5.762], [-8.046, -6.016, 5.646], [-5.925, -10.037, 6.906], [-2.027, -1.975, 6.941], [-9.968, -6.1, 7.154], [-6.139, -5.969, 7.164], [-6.095, -2.008, 7.191], [-9.914, -9.95, 7.26], [-2.141, -3.957, 8.326], [-1.898, 0.022, 8.34], [-6.008, -8.129, 8.392], [-10.03, -12.011, 8.635], [-6.311, -3.96, 8.662], [-9.816, -7.984, 8.791], [-4.139, -4.286, 9.691], [-4.02, -7.686, 9.738], [-3.858, -0.382, 9.792], [-4.141, -11.584, 10.092], [-7.21, -9.162, 10.314], [-1.126, -3.252, 10.382], [-6.969, -3.723, 10.951], [-7.566, -6.003, 11.107], [-9.023, -7.975, 11.141], [-10.026, -11.958, 11.181], [-2.731, -1.796, 11.411], [-4.016, -5.913, 11.42], [-5.318, -9.939, 11.43], [-8.998, -10.008, 11.678], [-6.171, -1.958, 11.688], [-8.143, -1.421, 11.708], [-10.92, -9.484, 11.788], [-2.919, -3.97, 11.78], [-1.588, -0.014, 11.81], [-4.187, -7.976, 11.861], [-7.491, -11.356, 11.828], [-4.76, -3.389, 11.898], [-6.085, -7.494, 11.903], [-9.57, -5.371, 11.949], [-6.032, -5.254, 12.913], [-7.381, -9.244, 12.904], [-4.666, -1.216, 12.905], [-1.321, -3.219, 12.948], [-3.992, -11.343, 12.946], [-2.658, -7.297, 12.989], [-9.36, -8.809, 13.131], [-6.634, -0.795, 13.113], [-5.984, -10.778, 13.229], [-3.31, -2.724, 13.248], [-4.644, -6.751, 13.267], [-8.007, -4.753, 13.272], [-6.882, -2.958, 13.314], [-8.224, -6.924, 13.352], [-9.566, -10.939, 13.381], [-3.515, -4.888, 13.515], [-4.859, -8.925, 13.535], [-2.166, -0.863, 13.536], [-8.133, -1.316, 14.522], [-6.219, -7.286, 14.55], [-4.887, -3.275, 14.552], [-7.552, -11.271, 14.544], [-10.84, -9.317, 14.562], [-9.512, -5.318, 14.576], [-5.064, -5.417, 14.815], [-9.713, -7.401, 14.838], [-6.406, -9.408, 14.832], [-11.062, -11.409, 14.827], [-3.725, -1.4, 14.816], [-8.376, -3.4, 14.805], [-3.668, -6.883, 15.123], [-8.359, -8.878, 15.071], [-5.014, -10.901, 15.087], [-5.674, -0.852, 15.066], [-2.336, -2.884, 15.097], [-7.004, -4.872, 15.1], [-3.493, -4.7, 16.137], [-8.162, -6.712, 16.139], [-4.826, -8.717, 16.142], [-9.499, -10.715, 16.134], [-2.154, -0.698, 16.125], [-6.822, -2.694, 16.128], [-5.446, -4.168, 16.421], [-2.103, -6.17, 16.441], [-6.788, -8.187, 16.413], [-3.44, -10.191, 16.412], [-4.113, -0.169, 16.395], [-0.766, -2.176, 16.39], [-5.646, -6.302, 16.654], [-10.321, -8.301, 16.661], [-6.982, -10.308, 16.654], [-7.661, -0.286, 16.636], [-4.308, -2.29, 16.651], [-8.986, -4.291, 16.658], [-3.638, -6.706, 17.776], [-8.313, -8.71, 17.772], [-4.97, -10.708, 17.763], [-5.649, -0.695, 17.742], [-2.3, -2.698, 17.758], [-6.98, -4.707, 17.761], [-7.171, -6.821, 18.02], [-3.834, -8.816, 18.019], [-8.515, -10.824, 18.004], [-1.169, -0.803, 17.999], [-5.846, -2.821, 17.996], [-2.501, -4.819, 18.013], [-5.789, -8.289, 18.3], [-10.472, -10.29, 18.29], [-3.127, -0.272, 18.277], [-7.808, -2.284, 18.277], [-4.459, -4.295, 18.292], [-9.128, -6.289, 18.299], [-5.609, -6.119, 19.341], [-10.29, -8.119, 19.34], [-6.954, -10.127, 19.328], [-7.621, -0.107, 19.306], [-4.284, -2.114, 19.308], [-8.957, -4.116, 19.336], [-7.571, -5.59, 19.62], [-4.234, -7.592, 19.641], [-8.906, -9.586, 19.627], [-5.569, -11.603, 19.593], [-6.244, -1.584, 19.585], [-2.9, -3.589, 19.607], [-7.76, -7.7, 19.865], [-4.433, -9.705, 19.861], [-9.115, -11.717, 19.829], [-1.769, -1.696, 19.847], [-6.442, -3.713, 19.845], [-3.084, -5.714, 19.867], [-5.77, -8.136, 21.015], [-10.442, -10.111, 20.958], [-3.091, -0.082, 20.943], [-7.78, -2.116, 20.934], [-4.438, -4.127, 20.95], [-9.098, -6.13, 20.995], [-9.303, -8.237, 21.226], [-5.966, -10.248, 21.196], [-6.649, -0.232, 21.171], [-3.3, -2.237, 21.163], [-7.985, -4.257, 21.204], [-4.636, -6.274, 21.211]]}}], "notes_on_the_results": {"notes": ["in 1 of its 3 cells the two crystals have mixed, so the interface isn't abrupt: the barrier there is that of the mixed layer found, and not of the contact's own crystal and face, and the interface energy includes the heat of that reaction, as far as this thin cell and short search let it go", "the search could add or remove atoms at the chemical potentials given, as if from a reservoir, and the interface energy includes what that gained; had the two crystals been their only source, with pure elements left over, the same cells would give 1.80 J/m², or less if those elements reacted in turn", "the calculated gap is 0.2 to 0.4 eV narrower than the measured one"]}, "run_times": ["structure search with the learned potential PET-MAD, 3 runs (234 to 254 atoms): 843 to 1,365 s each on 16 vCPUs (AMD EPYC, Intel Xeon).", "r²SCAN relaxation in our DFT code, 3 runs (234 to 254 atoms): 224 to 601 s each on 60 vCPUs (AMD EPYC).", "r²SCAN single point in our DFT code (252 atoms): 905 s on 60 vCPUs (AMD EPYC).", "r²SCAN single point in our DFT code, 2 runs (234 to 254 atoms): 322 to 616 s each on 60 vCPUs (Intel Xeon)."]}